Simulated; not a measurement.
{"fragment": "Hf(HCl)NCl3", "formula": "HfHNCl4", "face": "HfN(100)", "about": "Part of a network of reactions for the thermal atomic layer deposition of HfN on itself. The slab was cut from the crystal at rev-vdW-DF2's lattice (a = 4.529 Å), and is 6.9 Å thick, with its lowest 50% of atoms held and Hf and N outermost. In rev-vdW-DF2 it had the lowest surface energy of 6 endings with the film's own formula, of 6 low-index faces that aren't polar, each in its smallest cell. In rev-vdW-DF2's tests of this slab with Cl, CO and an adatom, a finer k-mesh than the energies' moved an energy of adsorption by up to 0.02 eV (1.1%), a wider cell (where the site was the same) by 0.01 eV (0.6%), and more held layers by 0.07 eV (3.0%), where the percentages are of those energies' mean size. Its low work function can bring the program's warning of density in the vacuum, but 7.5 Å more vacuum moved the energies of NH₃, NH₂ and Br by at most 0.001 eV (0.1% of their binding). Vibrations are taken on a rigid slab, so by the reduced mass the stretch of a bond to one of its N, other than H's, can be a quarter or more too low.", "method": "Plane-wave PAW DFT. rev-vdW-DF2 made the structures and vibrations, from starts that learned potentials proposed, and r²SCAN+rVV10, optB88-vdW and RPBE are single points on those structures. optB88-vdW is close kin to rev-vdW-DF2, so their agreement shows little, and RPBE has no dispersion, so it binds large fragments too weakly. A star marks what is adsorbed. Each fragment is alone in its cell on a clean face, where a film that grows is crowded and rough. Energies are electronic, with no zero-point energy unless they say so. The slab is Hf40N40, with its lowest 40 atoms held, in a cell of 1.03 nm² by 25 Å, with a dipole correction. Its k-mesh is 2×2 shifted for structures and 3×3 for energies, which are extrapolated from a Gaussian smearing of 0.2 eV. Each energy had a search for lower electronic states. rev-vdW-DF2's also tested for a magnet, and the other methods have spin only where it found one. Free molecules and solids were relaxed in rev-vdW-DF2 too, in cells and meshes of their own, and each method has one cutoff for them and the slab. Atoms count as bonded within 1.22 times the sum of their covalent radii plus 0.1 Å, and hollows of different stacking aren't told apart. Wavenumbers are with the slab held still, so by the reduced mass the stretch of a bond to one of its atoms is too low, by up to about half where that atom is much the lighter.", "search": "The learned potential PET-MAD relaxed 112 starts, which were made by docking it at random sites. It then tried 96 changes to the lowest. Another learned potential relaxed 144 more starts. DFT relaxed 2 of the proposed structures.", "known_errors": ["Against 9 binding energies of H, O and small molecules on Ru, Rh and Ir, derived from measurements, the mean absolute error was 0.33 eV (29% of the mean size) in rev-vdW-DF2, 0.49 (43%) in r²SCAN+rVV10, 0.33 (29%) in optB88-vdW and 0.29 (25%) in RPBE. In rev-vdW-DF2, all of them were too strong. RPBE's error is mostly that of NH₃ and two alkanes, which it binds too weakly or not at all. In rev-vdW-DF2, 7 differences between them of over 0.2 eV (0.61 on average) were 25% off, and 100% had the right sign. So rev-vdW-DF2 missed our pass mark (0.2 eV and 25%, with differences under 50% off and 85% right in sign). Trends between faces are barely tested. No measured case had a halogen, a precursor or a large ligand, or was on Mo or a compound.", "In all 26 whole reactions that were checked against tabulated enthalpies (of metal halides, carbonyls and RuO₄), all four methods put the way from the gaseous precursor to the film too far uphill, by a mean 1.6 to 1.9 eV a molecule (47% to 57% of the mean size). Their spread doesn't show this error, and how it's shared among the steps is unknown.", "A random 75 early fragments were searched again, about three times as hard and from another seed. In rev-vdW-DF2 that found a state over 0.1 eV lower (3% of a mean formation energy) in 6 of them, by at most 0.8 eV. The larger ones among them had had about 50 to 65 starts on PET-MAD, where later ones have 112."], "first_starts_that_became_something_else_on_PET-MAD": {"HfNCl4* + H*": 31, "Hf(NH)Cl4*": 26, "HfNCl3* + Cl* + H*": 4, "Hf(NH)Cl3* + Cl*": 4, "others": 5}, "formation_energy_eV": {"reaction": "Hf(solid) + 4 HCl(g) + NH3(g) → Hf(HCl)NCl3* + 3 H2(g)", "rev-vdW-DF2": -8.76, "r²SCAN+rVV10": -9.8, "optB88-vdW": -9.37, "RPBE": -6.89, "range": "2.91 eV, 33% of their mean size (1.04 eV without RPBE)", "signs": "agree"}, "in_rev-vdW-DF2": {"bonded": "Hf to 4 Hf and 1 N; Cl to 1 Hf (×3); N to 1 Hf", "bonds_to_the_slab_Å": {"Hf1–N(s)": [2.19], "Hf1–Hf(s)": [3.01, 3.31, 3.31, 3.46], "Cl4–Hf(s)": [2.6], "Cl5–Hf(s)": [2.6], "Cl6–Hf(s)": [2.61], "N7–Hf(s)": [1.97]}, "own_bonds_Å": {"Hf1–Cl2": 2.81, "Cl2–H3": 1.31, "Hf1–Cl4": 2.54, "Hf1–Cl5": 2.54, "Hf1–Cl6": 2.81, "Hf1–N7": 1.89}, "bader_charge_e": -1.45, "bader_charges_e": {"Hf1": 2.08, "Cl2": -0.31, "H3": 0.33, "Cl4": -0.7, "Cl5": -0.7, "Cl6": -0.74, "N7": -1.4}, "work_function_eV": {"clean": 2.87, "with_it": 3.61}, "d_band_centre_of_the_bonded_atoms_when_clean_eV": 1.44, "largest_move_of_a_slab_atom_Å": 0.36, "wavenumbers_cm-1": "44 54 72 78 86 112 118 119 154 175 199 201 210 247 257 261 272 410 624 763 2609", "structure_Å": "Hf1 0.00 0.00 2.30; Cl2 0.20 0.41 5.08; H3 0.76 1.53 4.69; Cl4 -2.14 1.36 2.55; Cl5 2.37 -0.89 2.55; Cl6 1.25 2.50 2.56; N7 -0.84 -1.68 2.16; Hf(s) 1.14 2.28 -0.04; Hf(s) 2.18 -0.85 -0.04; Hf(s) -1.99 1.23 -0.04; Hf(s) -0.97 -1.94 0.21; N(s) 0.10 0.19 0.13"}, "run_times": ["a search for a fragment's poses with the learned potential PET-MAD (87 atoms): 579 s on 16 vCPUs (AMD EPYC).", "relaxations with a learned potential, and not DFT (87 atoms): 34 s on one shared H100.", "rev-vdW-DF2 relaxation of a slab, 3 runs (80 to 87 atoms): 41 to 511 s each on 16 vCPUs (AMD EPYC, Intel Xeon).", "rev-vdW-DF2 single point on a slab, with a search for lower electronic states, 3 runs (80 to 87 atoms): 50 to 641 s each on 16 vCPUs (AMD EPYC, Intel Xeon).", "r²SCAN+rVV10 single point on a slab, with a search for lower electronic states, 2 runs (80 to 87 atoms): 179 to 185 s each on 16 vCPUs (AMD EPYC).", "optB88-vdW single point on a slab, with a search for lower electronic states, 2 runs (80 to 87 atoms): 68 to 77 s each on 16 vCPUs (AMD EPYC).", "RPBE single point on a slab, with a search for lower electronic states, 2 runs (80 to 87 atoms): 60 to 110 s each on 16 vCPUs (AMD EPYC, Intel Xeon).", "rev-vdW-DF2 force constants of an adsorbate by finite differences in the DFT code, 2 runs (87 atoms): 431 to 545 s each on 16 vCPUs (Intel Xeon)."]}